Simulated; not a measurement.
{"formula": "C16H6N4O4", "space_group": "P2_1", "property": "spin–orbit splittings at the band edges", "method": {"name": "r²SCAN with spin–orbit coupling", "program": "dft", "known_error": "In our tests on 11 semiconductors with no atom heavier than tellurium, r²SCAN's split-off energies were typically 5% under the measured ones (in Carrier and Wei, arXiv:cond-mat/0403409), while its gaps are usually too narrow, and its spin splittings have had only one test against measurement (Sakano et al., arXiv:1205.3005)."}, "notes": ["The bands, and so the gap, were made self-consistent with spin–orbit coupling, with no atom moved.", "Coordinates of k are in the reciprocal axes of the conventional cell."], "caution": "The crystal's structure or ground state is in some doubt; see the notes after the results.", "structure": {"cell": {"a": 3.67, "b": 8.433, "c": 20.164, "beta": 91.74}, "sites": [["C", "2a", 0.0025, 0, 0.1672], ["C", "2a", 0.017, 0.8674, 0.2103], ["C", "2a", 0.033, 0.9763, 0.5976], ["C", "2a", 0.0578, 0.5973, 0.2957], ["C", "2a", 0.0836, 0.2449, 0.6806], ["C", "2a", 0.0778, 0.4645, 0.3386], ["C", "2a", 0.1001, 0.3769, 0.7237], ["C", "2a", 0.1273, 0.9821, 0.1044], ["C", "2a", 0.1711, 0.1221, 0.5754], ["C", "2a", 0.156, 0.7192, 0.1865], ["C", "2a", 0.1741, 0.5882, 0.2298], ["C", "2a", 0.2024, 0.2541, 0.6145], ["C", "2a", 0.2457, 0.521, 0.6997], ["C", "2a", 0.2638, 0.838, 0.0798], ["C", "2a", 0.2745, 0.7086, 0.1204], ["C", "2a", 0.3243, 0.4433, 0.2076], ["H", "2a", 0.0224, 0.8757, 0.5646], ["H", "2a", 0.1037, 0.6133, 0.8169], ["H", "2a", 0.1842, 0.353, 0.3209], ["H", "2a", 0.3096, 0.3635, 0.5948], ["H", "2a", 0.3543, 0.8314, 0.0295], ["H", "2a", 0.3745, 0.5963, 0.102], ["O", "2a", 0.0422, 0.738, 0.9239], ["O", "2a", 0.1588, 0.0337, 0.4673], ["O", "2a", 0.2942, 0.1071, 0.0086], ["O", "2a", 0.4837, 0.2419, 0.4914], ["N", "2a", 0.1248, 0.1198, 0.0599], ["N", "2a", 0.2803, 0.1331, 0.5062], ["N", "2a", 0.3755, 0.6352, 0.679], ["N", "2a", 0.4556, 0.3257, 0.1911]], "relaxed_in": "r²SCAN+rVV10", "starting_structure": "a measured one from the Crystallography Open Database"}, "values": {"r²SCAN_gap_without_the_coupling_eV": 1.42, "r²SCAN_gap_with_the_coupling_eV": 1.42, "valence_top_at": "near k = (0, 0.46, 0)", "conduction_bottom_at": "zone-boundary point k = (0.5, 0.5, −0.5)", "valence_spin_splitting_meV": 0, "conduction_spin_splitting_meV": 0}, "ground_state": {"method": "r²SCAN+rVV10", "program": "dft", "energy_above_hull_meV_per_atom": 483, "magnetic_order": "none"}, "notes_on_the_results": {"notes": ["Without the coupling, neither edge is a threefold level that lies clear of the other bands, so no split-off energy is given.", "Spins at the valence edge: the band's two branches lie within 1 meV of each other. The edge lies 0.031 Å⁻¹ from the zone-boundary point k = (0, 0.5, 0), where time reversal makes them meet, and 1.3 meV higher than the band there. That is more than the splitting, so the edge has been moved by something else, and no linear coefficient describes it.", "Spins at the conduction edge: the band's two branches lie within 1 meV of each other. At the zone-boundary point k = (0.5, 0.5, −0.5) the level is fourfold, or nearly, so no one linear coefficient describes it.", "The remaining notes are on the crystal's structure and ground state.", "In our tests on crystals of molecules, so narrow a gap in r²SCAN+rVV10 was typically 25 to 40% narrower than HSE06's, which may itself be too narrow."]}, "run_times": {"this_property": ["r²SCAN single point, 2 runs (60 atoms): 21 s (16 k-points) and 34 s (60 k-points) on 16 vCPUs (Intel Xeon).", "r²SCAN single point with band energies, 3 runs (60 atoms, 16 k-points): from 18 s (bands at 52 k-points) to 70 s (bands at 22 k-points) on 16 vCPUs, summing to 2.1 min.", "r²SCAN+SOC single point with band energies (60 atoms, 16 k-points, with a search for the band edges over many further k-points): 4.1 min on 16 vCPUs (Intel Xeon).", "Together these used 1.9 vCPU-hours."]}}